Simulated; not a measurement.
{"formula": "LaPO4", "space_group": "P6_222", "property": "relaxed structure and formation energy", "method": {"name": "r²SCAN", "program": "dft", "known_error": "On oxides and halides in our tests, it missed measured formation enthalpies by 0.07 eV per atom and volumes by 1% on average. Its competing phases and elements may have used any of our builds. Put on one zero, their energies agreed within 0.13 meV per atom in nine of ten, but about one magnetic run in fifty ended in another state."}, "notes": ["A learned potential took the relaxation's first steps, and DFT finished it. No distortion of lower symmetry was looked for, except any that an order of spins or orbitals brings, so the crystal may be unstable against one.", "The hull is built from a list of measured and predicted phases of these elements, in the same method. Most of those were relaxed by a learned potential and then loosely by DFT, which in a few left the potential's cell as it was.", "The formation energy is relative to double hcp La, black P (measured enthalpies usually start from red P or else from white P, which lies higher) and O₂ molecules.", "A real form can lie above another if it is made at high pressure or temperature. DFT can also misrank two forms, as r²SCAN puts rutile above anatase, and hcp Co above bcc.", "The gap in r²SCAN is typically 20 to 30% too narrow, by our tests."], "caution": "Some of these results are doubtful; see the notes after them.", "values": {"formation_energy_eV_per_atom": -3.262, "energy_above_hull_meV_per_atom": 36, "cohesive_energy_eV_per_atom": 6.38, "band_gap_eV": 5.56, "gap_is_direct": false, "least_direct_gap_eV": 5.61, "density_g_per_cm3": 3.97, "volume_Å3_per_atom": 16.3, "magnetic_order": "none", "dimensions_of_bonding": 3, "is_polar": false, "nearest_neighbours_Å": {"P–O": 1.54, "La–O": 2.47}, "neighbours": {"La": "8 O (4 at 2.47 and 4 at 2.60 Å)", "P": "4 O at 1.54 Å", "O": "1 P at 1.54 Å and 2 La at 2.47 and 2.60 Å"}, "lowest_mixture_of_other_formulas": [{"formula": "La2P4O13", "space_group": "C2/c", "share_of_atoms": 0.633, "formation_energy_eV_per_atom": -2.899, "structure_is_from": "the Materials Project"}, {"formula": "La3O3(PO4)", "space_group": "C2/m", "share_of_atoms": 0.367, "formation_energy_eV_per_atom": -3.499, "structure_is_from": "the Materials Project"}], "energy_above_that_mixture_meV_per_atom": -143}, "measured": ["Measured on LaPO4 (P21/c): band gap 8.7 eV.", "Measured on LaPO4 (monazite, P21/c): density 5.08 g/cm³ (calculated from cell).", "Measured on LaPO4 (P21/c): formation enthalpy -3.445 eV/atom (powder, 298 K, oxide melt solution calorimetry).", "Measured on LaPO4 (P21/c): formation enthalpy -1994 kJ/mol, or -3.445 eV/atom (powder, 298 K, oxide melt solution calorimetry).", "Measured on LaPO4 (P21/c): optical gap 8.0 eV (host exciton creation energy near 10 K).", "Measured on LaPO4 (P21/c): volume 12.74 Å³/atom (diffraction)."], "structure": {"cell": {"a": 7.239, "c": 6.464}, "sites": [["La", "3c", 0.5, 0, 0], ["P", "3d", 0.5, 0, 0.5], ["O", "12k", 0.136, 0.4477, 0.3121]], "relaxed_in": "r²SCAN", "before_relaxation": {"source": "a calculated one from the Materials Project", "space_group": "P6_222", "cell": {"a": 7.218, "c": 6.455}, "sites": [["La", "3c", 0.5, 0, 0], ["P", "3d", 0.5, 0, 0.5], ["O", "12k", 0.136, 0.4475, 0.3121]]}}, "notes_on_the_results": {"notes": ["Through its 8 O, La shares edges with 4 La and 2 P, and corners with 4 P. Through its 4 O, P shares edges with 2 La, and corners with 4 La.", "The crystal lies 36 meV per atom above another structure of this formula, a measured one (COD 9001647) in space group P2_1/c. That structure has a formation energy of −3.298 eV per atom and 12.9 Å³ per atom, and is listed with 24 atoms in its primitive cell. On its own mesh of k-points, that structure's gap is 5.4 eV in r²SCAN.", "The relaxed crystal is itself among the listed phases, one from the Materials Project, and the Materials Project or the COD lists a sample in its space group.", "No moments survive from a start with parallel spins.", "The band gap is indirect, from Γ to A. The least direct gap lies at Γ."]}, "run_times": {"relaxation_and_ground_state": ["r²SCAN single point, 2 runs (18 atoms): 16 s (150 k-points) and 20 s (4×4×4 k-mesh, spin-polarised) on 4 vCPUs (AMD EPYC).", "r²SCAN relaxation (18 atoms, 4×4×4 k-mesh, 4 steps): 15 s on 4 vCPUs (AMD EPYC).", "r²SCAN single point with band energies (18 atoms, 4×4×4 k-mesh, bands at 40 k-points): 9 s on 16 vCPUs (AMD EPYC).", "r²SCAN single point with band energies (18 atoms, 4×4×4 k-mesh, bands at 12 k-points): 14 s on 4 vCPUs (AMD EPYC).", "Together these used 6.7 vCPU-minutes."]}}